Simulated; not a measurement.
{"material": "amorphous Hf₀.₈B₀.₂O₁.₁₆N₀.₅ on GaN", "family": "amorphous insulators on GaN and silicon carbide", "design": {"channel": "GaN", "host": "Hf", "guest": "B", "share": 0.2, "nitrogen": 0.3}, "what": "one periodic stack of amorphous Hf₀.₈B₀.₂O₁.₁₆N₀.₅ and GaN(0001), with two interfaces", "formula": "Ga120Hf36B9H18N145O57", "method": "Quenched from the melt with the learned potential PET-MAD, and partly relaxed in r²SCAN with the channel's inner planes held. The barriers use this stack's line-up, HSE06 edges for the channel, and dielectric-dependent PBE0 edges for the vibrating glass. The channel is two mirrored halves, whose backs are capped with hydrogen and face each other across a gap.", "check_against_measurements": {"summary": "Barriers for holes were compared with 18 photoemission values from three groups, mostly of simple oxides on GaN. A change of insulator within one group's values was 0.63 eV off, against 1.03 eV for predicting no change, but among the metal oxides alone it was hardly better than predicting no change. Barriers for electrons failed the same check (1.6 eV off, no better than no change), and oxynitrides, the interface's own dipole and the other properties are unchecked.", "properties": {"barrier for holes": {"bar": "missed, with an error in a change of 0.63 eV, where 0.5 was allowed and predicting no change gives 1.03", "least_change_taken_as_resolved": "0.65 eV"}}, "failed": {"barrier for electrons": "an error in a change of 1.63 eV, against a bar of 0.50 and 1.60 for predicting no change"}}, "known_limit": "Against 12 measured cases on GaN and SiC, ten of this method's conduction edges were within about 0.8 eV, as often high as low. MgO's was about 3 eV too low, and that of an oxide of Al and Ti 1.5 eV too high. So a change in the barrier for electrons between insulators was no better than predicting none.", "caveats": ["By our own rule, a cell is partly crystallised if its cations' strongest Bragg peak is over half a perfect crystal's. Glassy ones have 0.15 to 0.4 of it, and some lie between.", "The hybrid's gaps of these glasses can miss those of real films by about 2 eV either way. Silica's is 9.9 eV against a measured 8.9 (Afanas'ev and Stesmans, 2000), and MgO's barriers on GaN are 2.3 eV for holes and 0.1 for electrons, against a measured 1.2 and 2.8 (Supardan and colleagues, 2019)."], "against_photoemission": "This very pair wasn't compared. In the check's HfO₂ on GaN, the barrier for holes is 0.31 eV above the median of 2 series of measurements (whose values span 1.3 eV). Nitrogen moves the valence edge, and this design may miss by another amount.", "quench_ps": 13.8, "partly_crystallised": false, "strongest_bragg_peak_of_the_cations": 0.207, "barriers_ev": {"electrons": 1.071, "holes": 0.342}, "r2scan_gap_at_one_k_point_ev": 2.056, "largest_force_left_ev_angstrom": 0.097, "structure_from_learned_potential": {"lattice_angstrom": [[9.567, 5.524, 0.0], [-9.567, 5.524, 0.0], [0.0, 0.0, 46.763]], "sites_fractional": [["Ga", 0.0041, 0.5076, 0.5983], ["Ga", 0.17, 0.8386, 0.5981], ["Ga", 0.0017, 0.0051, 0.6019], ["Ga", 0.1716, 0.338, 0.5982], ["Ga", 0.3406, 0.6757, 0.6004], ["Ga", 0.3381, 0.1731, 0.5988], ["Ga", 0.5072, 0.5074, 0.5996], ["Ga", 0.6713, 0.8385, 0.6025], ["Ga", 0.5043, 0.0042, 0.6001], ["Ga", 0.6668, 0.3375, 0.5999], ["Ga", 0.8373, 0.6728, 0.6006], ["Ga", 0.8356, 0.1692, 0.5976], ["N", 0.1718, 0.6726, 0.5858], ["N", 0.3374, 0.0056, 0.5861], ["N", 0.1691, 0.1697, 0.5863], ["N", 0.339, 0.5063, 0.5865], ["N", 0.5067, 0.8383, 0.5859], ["N", 0.5023, 0.3392, 0.5861], ["N", 0.6709, 0.6729, 0.5865], ["N", 0.8364, 0.0028, 0.5865], ["N", 0.6709, 0.1735, 0.5857], ["N", 0.8348, 0.5041, 0.5869], ["N", 0.0028, 0.8391, 0.5866], ["N", 0.0034, 0.3385, 0.5861], ["Ga", 0.168, 0.6676, 0.5441], ["Ga", 0.3344, 0.0007, 0.5442], ["Ga", 0.1663, 0.1662, 0.5444], ["Ga", 0.3347, 0.5014, 0.5445], ["Ga", 0.5015, 0.8339, 0.5447], ["Ga", 0.5004, 0.3343, 0.5442], ["Ga", 0.6673, 0.6681, 0.5448], ["Ga", 0.8333, 0.9991, 0.5447], ["Ga", 0.6668, 0.1674, 0.5442], ["Ga", 0.833, 0.5006, 0.5446], ["Ga", 0.9998, 0.8341, 0.5447], ["Ga", 0.0004, 0.3339, 0.544], ["N", 0.0, 0.5, 0.5308], ["N", 0.1667, 0.8333, 0.5308], ["N", 0.0, 0.0, 0.5308], ["N", 0.1667, 0.3333, 0.5308], ["N", 0.3333, 0.6667, 0.5308], ["N", 0.3333, 0.1667, 0.5308], ["N", 0.5, 0.5, 0.5308], ["N", 0.6667, 0.8333, 0.5308], ["N", 0.5, 0.0, 0.5308], ["N", 0.6667, 0.3333, 0.5308], ["N", 0.8333, 0.6667, 0.5308], ["N", 0.8333, 0.1667, 0.5308], ["Ga", 0.0, 0.5, 0.4889], ["Ga", 0.1667, 0.8333, 0.4889], ["Ga", 0.0, 0.0, 0.4889], ["Ga", 0.1667, 0.3333, 0.4889], ["Ga", 0.3333, 0.6667, 0.4889], ["Ga", 0.3333, 0.1667, 0.4889], ["Ga", 0.5, 0.5, 0.4889], ["Ga", 0.6667, 0.8333, 0.4889], ["Ga", 0.5, 0.0, 0.4889], ["Ga", 0.6667, 0.3333, 0.4889], ["Ga", 0.8333, 0.6667, 0.4889], ["Ga", 0.8333, 0.1667, 0.4889], ["N", 0.1667, 0.6667, 0.4752], ["N", 0.3333, 1.0, 0.4752], ["N", 0.1667, 0.1667, 0.4752], ["N", 0.3333, 0.5, 0.4752], ["N", 0.5, 0.8333, 0.4752], ["N", 0.5, 0.3333, 0.4752], ["N", 0.6667, 0.6667, 0.4752], ["N", 0.8333, 1.0, 0.4752], ["N", 0.6667, 0.1667, 0.4752], ["N", 0.8333, 0.5, 0.4752], ["N", 0.0, 0.8333, 0.4752], ["N", 1.0, 0.3333, 0.4752], ["Ga", 0.1667, 0.6667, 0.4334], ["Ga", 0.3333, 1.0, 0.4334], ["Ga", 0.1667, 0.1667, 0.4334], ["Ga", 0.3333, 0.5, 0.4334], ["Ga", 0.5, 0.8333, 0.4334], ["Ga", 0.5, 0.3333, 0.4334], ["Ga", 0.6667, 0.6667, 0.4334], ["Ga", 0.8333, 1.0, 0.4334], ["Ga", 0.6667, 0.1667, 0.4334], ["Ga", 0.8333, 0.5, 0.4334], ["Ga", 0.0, 0.8333, 0.4334], ["Ga", 1.0, 0.3333, 0.4334], ["N", 0.0, 0.5, 0.4197], ["N", 0.1667, 0.8333, 0.4197], ["N", 0.0, 0.0, 0.4197], ["N", 0.1667, 0.3333, 0.4197], ["N", 0.3333, 0.6667, 0.4197], ["N", 0.3333, 0.1667, 0.4197], ["N", 0.5, 0.5, 0.4197], ["N", 0.6667, 0.8333, 0.4197], ["N", 0.5, 0.0, 0.4197], ["N", 0.6667, 0.3333, 0.4197], ["N", 0.8333, 0.6667, 0.4197], ["N", 0.8333, 0.1667, 0.4197], ["Ga", 0.0, 0.5, 0.3778], ["Ga", 0.1667, 0.8333, 0.3778], ["Ga", 0.0, 0.0, 0.3778], ["Ga", 0.1667, 0.3333, 0.3778], ["Ga", 0.3333, 0.6667, 0.3778], ["Ga", 0.3333, 0.1667, 0.3778], ["Ga", 0.5, 0.5, 0.3778], ["Ga", 0.6667, 0.8333, 0.3778], ["Ga", 0.5, 0.0, 0.3778], ["Ga", 0.6667, 0.3333, 0.3778], ["Ga", 0.8333, 0.6667, 0.3778], ["Ga", 0.8333, 0.1667, 0.3778], ["N", 0.1667, 0.6667, 0.3642], ["N", 0.3333, 1.0, 0.3642], ["N", 0.1667, 0.1667, 0.3642], ["N", 0.3333, 0.5, 0.3642], ["N", 0.5, 0.8333, 0.3642], ["N", 0.5, 0.3333, 0.3642], ["N", 0.6667, 0.6667, 0.3642], ["N", 0.8333, 1.0, 0.3642], ["N", 0.6667, 0.1667, 0.3642], ["N", 0.8333, 0.5, 0.3642], ["N", 0.0, 0.8333, 0.3642], ["N", 1.0, 0.3333, 0.3642], ["H", 0.3333, 1.0, 0.3423], ["H", 0.1667, 0.1667, 0.3423], ["H", 0.3333, 0.5, 0.3423], ["H", 0.5, 0.8333, 0.3423], ["H", 0.6667, 0.6667, 0.3423], ["H", 0.6667, 0.1667, 0.3423], ["H", 0.8333, 0.5, 0.3423], ["H", 0.0, 0.8333, 0.3423], ["H", 1.0, 0.3333, 0.3423], ["Ga", 0.9994, 0.4977, 0.0026], ["Ga", 0.1639, 0.8295, 0.0017], ["Ga", 0.9967, 0.9964, 0.0017], ["Ga", 0.1613, 0.328, 0.9978], ["Ga", 0.3294, 0.6637, 0.9984], ["Ga", 0.3291, 0.1636, 0.0005], ["Ga", 0.4948, 0.4947, 0.9997], ["Ga", 0.6723, 0.8312, 0.0015], ["Ga", 0.495, 0.0006, 0.0031], ["Ga", 0.6606, 0.3305, 0.9959], ["Ga", 0.8324, 0.6628, 0.0006], ["Ga", 0.8187, 0.1552, 0.9988], ["N", 0.1668, 0.6633, 0.0149], ["N", 0.3292, 0.9994, 0.0151], ["N", 0.1624, 0.1644, 0.0137], ["N", 0.3287, 0.4969, 0.0132], ["N", 0.5009, 0.8311, 0.0125], ["N", 0.4993, 0.3314, 0.0129], ["N", 0.6633, 0.6607, 0.0138], ["N", 0.8305, 0.9987, 0.0148], ["N", 0.6624, 0.1692, 0.0135], ["N", 0.8279, 0.4921, 0.0134], ["N", 0.9975, 0.83, 0.0144], ["N", 0.9912, 0.3231, 0.0121], ["Ga", 0.1674, 0.6664, 0.0561], ["Ga", 0.3326, 0.0005, 0.0562], ["Ga", 0.1665, 0.1671, 0.0553], ["Ga", 0.3326, 0.4995, 0.0549], ["Ga", 0.4998, 0.8322, 0.0552], ["Ga", 0.5011, 0.3334, 0.0549], ["Ga", 0.6661, 0.6653, 0.0556], ["Ga", 0.8331, 0.0004, 0.0561], ["Ga", 0.6673, 0.1688, 0.0553], ["Ga", 0.8316, 0.498, 0.0552], ["Ga", 0.9997, 0.8328, 0.0558], ["Ga", 0.9991, 0.331, 0.0548], ["N", 0.0, 0.5, 0.0692], ["N", 0.1667, 0.8333, 0.0692], ["N", 0.0, 0.0, 0.0692], ["N", 0.1667, 0.3333, 0.0692], ["N", 0.3333, 0.6667, 0.0692], ["N", 0.3333, 0.1667, 0.0692], ["N", 0.5, 0.5, 0.0692], ["N", 0.6667, 0.8333, 0.0692], ["N", 0.5, 0.0, 0.0692], ["N", 0.6667, 0.3333, 0.0692], ["N", 0.8333, 0.6667, 0.0692], ["N", 0.8333, 0.1667, 0.0692], ["Ga", 0.0, 0.5, 0.1111], ["Ga", 0.1667, 0.8333, 0.1111], ["Ga", 0.0, 0.0, 0.1111], ["Ga", 0.1667, 0.3333, 0.1111], ["Ga", 0.3333, 0.6667, 0.1111], ["Ga", 0.3333, 0.1667, 0.1111], ["Ga", 0.5, 0.5, 0.1111], ["Ga", 0.6667, 0.8333, 0.1111], ["Ga", 0.5, 0.0, 0.1111], ["Ga", 0.6667, 0.3333, 0.1111], ["Ga", 0.8333, 0.6667, 0.1111], ["Ga", 0.8333, 0.1667, 0.1111], ["N", 0.1667, 0.6667, 0.1248], ["N", 0.3333, 1.0, 0.1248], ["N", 0.1667, 0.1667, 0.1248], ["N", 0.3333, 0.5, 0.1248], ["N", 0.5, 0.8333, 0.1248], ["N", 0.5, 0.3333, 0.1248], ["N", 0.6667, 0.6667, 0.1248], ["N", 0.8333, 1.0, 0.1248], ["N", 0.6667, 0.1667, 0.1248], ["N", 0.8333, 0.5, 0.1248], ["N", 0.0, 0.8333, 0.1248], ["N", 1.0, 0.3333, 0.1248], ["Ga", 0.1667, 0.6667, 0.1666], ["Ga", 0.3333, 1.0, 0.1666], ["Ga", 0.1667, 0.1667, 0.1666], ["Ga", 0.3333, 0.5, 0.1666], ["Ga", 0.5, 0.8333, 0.1666], ["Ga", 0.5, 0.3333, 0.1666], ["Ga", 0.6667, 0.6667, 0.1666], ["Ga", 0.8333, 1.0, 0.1666], ["Ga", 0.6667, 0.1667, 0.1666], ["Ga", 0.8333, 0.5, 0.1666], ["Ga", 0.0, 0.8333, 0.1666], ["Ga", 1.0, 0.3333, 0.1666], ["N", 0.0, 0.5, 0.1803], ["N", 0.1667, 0.8333, 0.1803], ["N", 0.0, 0.0, 0.1803], ["N", 0.1667, 0.3333, 0.1803], ["N", 0.3333, 0.6667, 0.1803], ["N", 0.3333, 0.1667, 0.1803], ["N", 0.5, 0.5, 0.1803], ["N", 0.6667, 0.8333, 0.1803], ["N", 0.5, 0.0, 0.1803], ["N", 0.6667, 0.3333, 0.1803], ["N", 0.8333, 0.6667, 0.1803], ["N", 0.8333, 0.1667, 0.1803], ["Ga", 0.0, 0.5, 0.2222], ["Ga", 0.1667, 0.8333, 0.2222], ["Ga", 0.0, 0.0, 0.2222], ["Ga", 0.1667, 0.3333, 0.2222], ["Ga", 0.3333, 0.6667, 0.2222], ["Ga", 0.3333, 0.1667, 0.2222], ["Ga", 0.5, 0.5, 0.2222], ["Ga", 0.6667, 0.8333, 0.2222], ["Ga", 0.5, 0.0, 0.2222], ["Ga", 0.6667, 0.3333, 0.2222], ["Ga", 0.8333, 0.6667, 0.2222], ["Ga", 0.8333, 0.1667, 0.2222], ["N", 0.1667, 0.6667, 0.2358], ["N", 0.3333, 1.0, 0.2358], ["N", 0.1667, 0.1667, 0.2358], ["N", 0.3333, 0.5, 0.2358], ["N", 0.5, 0.8333, 0.2358], ["N", 0.5, 0.3333, 0.2358], ["N", 0.6667, 0.6667, 0.2358], ["N", 0.8333, 1.0, 0.2358], ["N", 0.6667, 0.1667, 0.2358], ["N", 0.8333, 0.5, 0.2358], ["N", 0.0, 0.8333, 0.2358], ["N", 1.0, 0.3333, 0.2358], ["H", 0.3333, 1.0, 0.2577], ["H", 0.1667, 0.1667, 0.2577], ["H", 0.3333, 0.5, 0.2577], ["H", 0.5, 0.8333, 0.2577], ["H", 0.6667, 0.6667, 0.2577], ["H", 0.6667, 0.1667, 0.2577], ["H", 0.8333, 0.5, 0.2577], ["H", 0.0, 0.8333, 0.2577], ["H", 1.0, 0.3333, 0.2577], ["O", 0.3309, 0.1864, 0.9619], ["Hf", 0.335, 0.8511, 0.9376], ["Hf", 0.6733, 0.1784, 0.6612], ["O", 0.5388, 0.3415, 0.7554], ["B", 0.1508, 0.4561, 0.7489], ["O", 0.9529, 0.5412, 0.8579], ["O", 0.2604, 0.384, 0.8069], ["N", 0.4972, 0.0464, 0.7518], ["N", 0.5531, 0.1967, 0.6965], ["O", 0.0215, 0.5201, 0.6386], ["N", 0.0455, 0.074, 0.8238], ["O", 0.9833, 0.2715, 0.8341], ["O", 0.7108, 0.812, 0.9605], ["B", 0.9121, 0.4291, 0.7416], ["B", 0.6139, 0.0068, 0.9509], ["N", 0.5311, 0.7526, 0.75], ["Hf", 0.8504, 0.0083, 0.6675], ["O", 0.1251, 0.1427, 0.9119], ["Hf", 0.5689, 0.924, 0.7728], ["Hf", 0.6811, 0.1393, 0.7229], ["N", 0.5631, 0.9029, 0.928], ["Hf", 0.8073, 0.7479, 0.8833], ["N", 0.7453, 0.5808, 0.854], ["O", 0.4849, 0.4972, 0.9593], ["N", 0.3725, 0.3875, 0.6933], ["N", 0.1459, 0.8081, 0.7378], ["O", 0.6959, 0.9997, 0.8081], ["Hf", 0.1581, 0.4941, 0.9364], ["O", 0.1778, 0.5494, 0.7703], ["N", 0.2356, 0.0767, 0.6997], ["B", 0.0449, 0.6857, 0.7216], ["B", 0.8416, 0.9067, 0.9482], ["Hf", 0.6896, 0.4494, 0.7272], ["O", 0.2362, 0.8933, 0.9072], ["O", 0.5128, 0.5091, 0.641], ["Hf", 0.174, 0.0109, 0.6582], ["N", 0.5285, 0.0117, 0.6392], ["N", 0.9129, 0.8557, 0.763], ["N", 0.0205, 0.217, 0.6943], ["Hf", 0.5596, 0.5053, 0.8312], ["Hf", 0.4723, 0.1863, 0.7839], ["O", 0.5366, 0.0352, 0.8705], ["Hf", 0.0106, 0.3541, 0.6605], ["N", 0.5099, 0.2654, 0.9052], ["O", 0.0887, 0.1652, 0.7509], ["O", 0.8448, 0.6462, 0.9624], ["Hf", 0.0057, 0.743, 0.7696], ["Hf", 0.3316, 0.975, 0.7191], ["B", 0.8082, 0.494, 0.857], ["N", 0.1694, 0.34, 0.9573], ["N", 0.0119, 0.0193, 0.6427], ["O", 0.1704, 0.8434, 0.6391], ["O", 0.3405, 0.8508, 0.6892], ["Hf", 0.4666, 0.578, 0.7262], ["N", 0.8651, 0.9358, 0.9166], ["O", 0.1455, 0.3934, 0.874], ["O", 0.5379, 0.3243, 0.8198], ["Hf", 0.5157, 0.674, 0.9393], ["Hf", 0.9367, 0.3469, 0.871], ["O", 0.8201, 0.8501, 0.6946], ["O", 0.8138, 0.1303, 0.8745], ["Hf", 0.0741, 0.042, 0.7807], ["N", 0.9254, 0.5674, 0.7393], ["N", 0.014, 0.3847, 0.7353], ["O", 0.7452, 0.0193, 0.7464], ["O", 0.1765, 0.3564, 0.6382], ["Hf", 0.1007, 0.7337, 0.8858], ["O", 0.9076, 0.6541, 0.9062], ["Hf", 0.3352, 0.5918, 0.7983], ["Hf", 0.3383, 0.5829, 0.8755], ["Hf", 0.7541, 0.8318, 0.7369], ["Hf", 0.5115, 0.1997, 0.8623], ["O", 0.636, 0.3177, 0.6395], ["O", 0.2262, 0.6538, 0.9016], ["O", 0.7756, 0.884, 0.859], ["O", 0.2781, 0.1118, 0.7791], ["O", 0.6642, 0.483, 0.6851], ["O", 0.0155, 0.5125, 0.9624], ["Hf", 0.5176, 0.8582, 0.6639], ["Hf", 0.1777, 0.6876, 0.6629], ["O", 0.0427, 0.6773, 0.693], ["Hf", 0.6991, 0.6725, 0.6667], ["O", 0.281, 0.6238, 0.8368], ["O", 0.2979, 0.1637, 0.8537], ["O", 0.85, 0.1816, 0.639], ["O", 0.7444, 0.0812, 0.9617], ["Hf", 0.3082, 0.3063, 0.9362], ["N", 0.3468, 0.6853, 0.641], ["N", 0.3328, 0.6692, 0.9569], ["O", 0.9649, 0.4215, 0.9114], ["O", 0.7752, 0.3261, 0.7475], ["O", 0.2249, 0.8336, 0.8506], ["O", 0.1029, 0.8675, 0.8023], ["O", 0.0151, 0.8569, 0.8691], ["O", 0.4484, 0.0629, 0.8214], ["Hf", 0.8607, 0.5127, 0.9394], ["O", 0.7346, 0.3465, 0.8606], ["O", 0.4026, 0.8081, 0.7985], ["O", 0.1982, 0.8355, 0.964], ["N", 0.6647, 0.6178, 0.7314], ["O", 0.3363, 0.175, 0.6398], ["O", 0.4912, 0.7882, 0.8667], ["O", 0.6207, 0.7074, 0.9015], ["B", 0.0021, 0.0435, 0.9162], ["O", 0.2595, 0.4348, 0.7397], ["Hf", 0.1932, 0.2338, 0.7149], ["Hf", 0.3419, 0.5075, 0.6615], ["B", 0.5813, 0.2943, 0.9297], ["Hf", 0.4129, 0.8764, 0.8387], ["O", 0.1782, 0.5161, 0.6821], ["Hf", 0.4863, 0.3086, 0.6712], ["Hf", 0.1871, 0.2853, 0.8415], ["O", 0.4978, 0.0123, 0.9626], ["O", 0.8274, 0.6748, 0.6396], ["O", 0.349, 0.5059, 0.9152], ["O", 0.5291, 0.619, 0.8042], ["O", 0.4005, 0.4533, 0.8576], ["O", 0.5031, 0.6722, 0.6873], ["B", 0.9644, 0.2958, 0.7097], ["Hf", 0.657, 0.9344, 0.8895], ["N", 0.6703, 0.3411, 0.9525], ["Hf", 0.8523, 0.0605, 0.8346], ["Hf", 0.155, 0.9718, 0.84], ["N", 0.8555, 0.3044, 0.693], ["N", 0.6763, 0.0183, 0.6882], ["O", 0.961, 0.9801, 0.9631], ["N", 0.6862, 0.8426, 0.6437]]}, "structure_after_r2scan": {"lattice_angstrom": [[9.567, 5.524, 0.0], [-9.567, 5.524, 0.0], [0.0, 0.0, 46.763]], "sites_fractional": [["Ga", 0.0033, 0.5067, 0.5989], ["Ga", 0.1685, 0.8366, 0.5984], ["Ga", 0.0012, 0.0039, 0.6025], ["Ga", 0.1706, 0.337, 0.5986], ["Ga", 0.3395, 0.675, 0.6012], ["Ga", 0.3371, 0.1716, 0.5992], ["Ga", 0.5058, 0.506, 0.5998], ["Ga", 0.6705, 0.8377, 0.6032], ["Ga", 0.5035, 0.0036, 0.6008], ["Ga", 0.666, 0.3364, 0.5999], ["Ga", 0.8362, 0.6719, 0.6007], ["Ga", 0.8354, 0.169, 0.5979], ["N", 0.1708, 0.6714, 0.586], ["N", 0.3362, 0.0043, 0.5864], ["N", 0.1686, 0.1691, 0.5865], ["N", 0.338, 0.5055, 0.5867], ["N", 0.5058, 0.8379, 0.5864], ["N", 0.5013, 0.338, 0.5861], ["N", 0.6697, 0.6719, 0.5866], ["N", 0.8362, 0.0024, 0.5868], ["N", 0.6702, 0.1724, 0.5859], ["N", 0.8343, 0.5033, 0.5869], ["N", 0.002, 0.8382, 0.5866], ["N", 0.0032, 0.3382, 0.5862], ["Ga", 0.168, 0.6675, 0.5443], ["Ga", 0.3343, 0.0006, 0.5445], ["Ga", 0.1662, 0.1661, 0.5447], ["Ga", 0.3345, 0.5015, 0.5447], ["Ga", 0.5015, 0.8339, 0.5451], ["Ga", 0.5001, 0.3341, 0.5443], ["Ga", 0.6671, 0.6682, 0.545], ["Ga", 0.8333, 0.999, 0.545], ["Ga", 0.6666, 0.1671, 0.5444], ["Ga", 0.8331, 0.5006, 0.5448], ["Ga", 0.9998, 0.8342, 0.5448], ["Ga", 0.0004, 0.334, 0.5442], ["N", 0.0, 0.5, 0.5308], ["N", 0.1667, 0.8333, 0.5308], ["N", 0.0, 0.0, 0.5308], ["N", 0.1667, 0.3333, 0.5308], ["N", 0.3333, 0.6667, 0.5308], ["N", 0.3333, 0.1667, 0.5308], ["N", 0.5, 0.5, 0.5308], ["N", 0.6667, 0.8333, 0.5308], ["N", 0.5, 0.0, 0.5308], ["N", 0.6667, 0.3333, 0.5308], ["N", 0.8333, 0.6667, 0.5308], ["N", 0.8333, 0.1667, 0.5308], ["Ga", 0.0, 0.5, 0.4889], ["Ga", 0.1667, 0.8333, 0.4889], ["Ga", 0.0, 0.0, 0.4889], ["Ga", 0.1667, 0.3333, 0.4889], ["Ga", 0.3333, 0.6667, 0.4889], ["Ga", 0.3333, 0.1667, 0.4889], ["Ga", 0.5, 0.5, 0.4889], ["Ga", 0.6667, 0.8333, 0.4889], ["Ga", 0.5, 0.0, 0.4889], ["Ga", 0.6667, 0.3333, 0.4889], ["Ga", 0.8333, 0.6667, 0.4889], ["Ga", 0.8333, 0.1667, 0.4889], ["N", 0.1667, 0.6667, 0.4752], ["N", 0.3333, 1.0, 0.4752], ["N", 0.1667, 0.1667, 0.4752], ["N", 0.3333, 0.5, 0.4752], ["N", 0.5, 0.8333, 0.4752], ["N", 0.5, 0.3333, 0.4752], ["N", 0.6667, 0.6667, 0.4752], ["N", 0.8333, 1.0, 0.4752], ["N", 0.6667, 0.1667, 0.4752], ["N", 0.8333, 0.5, 0.4752], ["N", 0.0, 0.8333, 0.4752], ["N", 1.0, 0.3333, 0.4752], ["Ga", 0.1667, 0.6667, 0.4334], ["Ga", 0.3333, 1.0, 0.4334], ["Ga", 0.1667, 0.1667, 0.4334], ["Ga", 0.3333, 0.5, 0.4334], ["Ga", 0.5, 0.8333, 0.4334], ["Ga", 0.5, 0.3333, 0.4334], ["Ga", 0.6667, 0.6667, 0.4334], ["Ga", 0.8333, 1.0, 0.4334], ["Ga", 0.6667, 0.1667, 0.4334], ["Ga", 0.8333, 0.5, 0.4334], ["Ga", 0.0, 0.8333, 0.4334], ["Ga", 1.0, 0.3333, 0.4334], ["N", 0.0, 0.5, 0.4197], ["N", 0.1667, 0.8333, 0.4197], ["N", 0.0, 0.0, 0.4197], ["N", 0.1667, 0.3333, 0.4197], ["N", 0.3333, 0.6667, 0.4197], ["N", 0.3333, 0.1667, 0.4197], ["N", 0.5, 0.5, 0.4197], ["N", 0.6667, 0.8333, 0.4197], ["N", 0.5, 0.0, 0.4197], ["N", 0.6667, 0.3333, 0.4197], ["N", 0.8333, 0.6667, 0.4197], ["N", 0.8333, 0.1667, 0.4197], ["Ga", 0.0, 0.5, 0.3778], ["Ga", 0.1667, 0.8333, 0.3778], ["Ga", 0.0, 0.0, 0.3778], ["Ga", 0.1667, 0.3333, 0.3778], ["Ga", 0.3333, 0.6667, 0.3778], ["Ga", 0.3333, 0.1667, 0.3778], ["Ga", 0.5, 0.5, 0.3778], ["Ga", 0.6667, 0.8333, 0.3778], ["Ga", 0.5, 0.0, 0.3778], ["Ga", 0.6667, 0.3333, 0.3778], ["Ga", 0.8333, 0.6667, 0.3778], ["Ga", 0.8333, 0.1667, 0.3778], ["N", 0.1667, 0.6667, 0.3642], ["N", 0.3333, 1.0, 0.3642], ["N", 0.1667, 0.1667, 0.3642], ["N", 0.3333, 0.5, 0.3642], ["N", 0.5, 0.8333, 0.3642], ["N", 0.5, 0.3333, 0.3642], ["N", 0.6667, 0.6667, 0.3642], ["N", 0.8333, 1.0, 0.3642], ["N", 0.6667, 0.1667, 0.3642], ["N", 0.8333, 0.5, 0.3642], ["N", 0.0, 0.8333, 0.3642], ["N", 1.0, 0.3333, 0.3642], ["H", 0.3333, 1.0, 0.3423], ["H", 0.1667, 0.1667, 0.3423], ["H", 0.3333, 0.5, 0.3423], ["H", 0.5, 0.8333, 0.3423], ["H", 0.6667, 0.6667, 0.3423], ["H", 0.6667, 0.1667, 0.3423], ["H", 0.8333, 0.5, 0.3423], ["H", 0.0, 0.8333, 0.3423], ["H", 1.0, 0.3333, 0.3423], ["Ga", 0.9994, 0.4965, 0.0022], ["Ga", 0.1651, 0.829, 0.0008], ["Ga", 0.9965, 0.9951, 0.0011], ["Ga", 0.1617, 0.3271, 0.9976], ["Ga", 0.3298, 0.6625, 0.9979], ["Ga", 0.3296, 0.1634, 0.0005], ["Ga", 0.4953, 0.4941, 0.9997], ["Ga", 0.6724, 0.8301, 0.0013], ["Ga", 0.4953, 0.9993, 0.0024], ["Ga", 0.6604, 0.329, 0.996], ["Ga", 0.8331, 0.6616, 0.0003], ["Ga", 0.8185, 0.1535, 0.9985], ["N", 0.1668, 0.6626, 0.0145], ["N", 0.3299, 0.9986, 0.0147], ["N", 0.1622, 0.1629, 0.0135], ["N", 0.3291, 0.4959, 0.0132], ["N", 0.5014, 0.8304, 0.0124], ["N", 0.4996, 0.3309, 0.013], ["N", 0.6645, 0.6603, 0.0137], ["N", 0.8309, 0.9976, 0.0146], ["N", 0.6624, 0.1677, 0.0134], ["N", 0.8281, 0.4909, 0.0134], ["N", 0.9986, 0.8293, 0.014], ["N", 0.9912, 0.3222, 0.0121], ["Ga", 0.1675, 0.6665, 0.0557], ["Ga", 0.3326, 0.0003, 0.056], ["Ga", 0.1663, 0.1669, 0.0552], ["Ga", 0.3325, 0.4995, 0.0547], ["Ga", 0.4998, 0.8321, 0.055], ["Ga", 0.5011, 0.3334, 0.0549], ["Ga", 0.6662, 0.6653, 0.0555], ["Ga", 0.8331, 0.0003, 0.0559], ["Ga", 0.6671, 0.1685, 0.0552], ["Ga", 0.8317, 0.4979, 0.0551], ["Ga", 1.0, 0.8328, 0.0556], ["Ga", 0.999, 0.3309, 0.0546], ["N", 0.0, 0.5, 0.0692], ["N", 0.1667, 0.8333, 0.0692], ["N", 0.0, 0.0, 0.0692], ["N", 0.1667, 0.3333, 0.0692], ["N", 0.3333, 0.6667, 0.0692], ["N", 0.3333, 0.1667, 0.0692], ["N", 0.5, 0.5, 0.0692], ["N", 0.6667, 0.8333, 0.0692], ["N", 0.5, 0.0, 0.0692], ["N", 0.6667, 0.3333, 0.0692], ["N", 0.8333, 0.6667, 0.0692], ["N", 0.8333, 0.1667, 0.0692], ["Ga", 0.0, 0.5, 0.1111], ["Ga", 0.1667, 0.8333, 0.1111], ["Ga", 0.0, 0.0, 0.1111], ["Ga", 0.1667, 0.3333, 0.1111], ["Ga", 0.3333, 0.6667, 0.1111], ["Ga", 0.3333, 0.1667, 0.1111], ["Ga", 0.5, 0.5, 0.1111], ["Ga", 0.6667, 0.8333, 0.1111], ["Ga", 0.5, 0.0, 0.1111], ["Ga", 0.6667, 0.3333, 0.1111], ["Ga", 0.8333, 0.6667, 0.1111], ["Ga", 0.8333, 0.1667, 0.1111], ["N", 0.1667, 0.6667, 0.1248], ["N", 0.3333, 1.0, 0.1248], ["N", 0.1667, 0.1667, 0.1248], ["N", 0.3333, 0.5, 0.1248], ["N", 0.5, 0.8333, 0.1248], ["N", 0.5, 0.3333, 0.1248], ["N", 0.6667, 0.6667, 0.1248], ["N", 0.8333, 1.0, 0.1248], ["N", 0.6667, 0.1667, 0.1248], ["N", 0.8333, 0.5, 0.1248], ["N", 0.0, 0.8333, 0.1248], ["N", 1.0, 0.3333, 0.1248], ["Ga", 0.1667, 0.6667, 0.1666], ["Ga", 0.3333, 1.0, 0.1666], ["Ga", 0.1667, 0.1667, 0.1666], ["Ga", 0.3333, 0.5, 0.1666], ["Ga", 0.5, 0.8333, 0.1666], ["Ga", 0.5, 0.3333, 0.1666], ["Ga", 0.6667, 0.6667, 0.1666], ["Ga", 0.8333, 1.0, 0.1666], ["Ga", 0.6667, 0.1667, 0.1666], ["Ga", 0.8333, 0.5, 0.1666], ["Ga", 0.0, 0.8333, 0.1666], ["Ga", 1.0, 0.3333, 0.1666], ["N", 0.0, 0.5, 0.1803], ["N", 0.1667, 0.8333, 0.1803], ["N", 0.0, 0.0, 0.1803], ["N", 0.1667, 0.3333, 0.1803], ["N", 0.3333, 0.6667, 0.1803], ["N", 0.3333, 0.1667, 0.1803], ["N", 0.5, 0.5, 0.1803], ["N", 0.6667, 0.8333, 0.1803], ["N", 0.5, 0.0, 0.1803], ["N", 0.6667, 0.3333, 0.1803], ["N", 0.8333, 0.6667, 0.1803], ["N", 0.8333, 0.1667, 0.1803], ["Ga", 0.0, 0.5, 0.2222], ["Ga", 0.1667, 0.8333, 0.2222], ["Ga", 0.0, 0.0, 0.2222], ["Ga", 0.1667, 0.3333, 0.2222], ["Ga", 0.3333, 0.6667, 0.2222], ["Ga", 0.3333, 0.1667, 0.2222], ["Ga", 0.5, 0.5, 0.2222], ["Ga", 0.6667, 0.8333, 0.2222], ["Ga", 0.5, 0.0, 0.2222], ["Ga", 0.6667, 0.3333, 0.2222], ["Ga", 0.8333, 0.6667, 0.2222], ["Ga", 0.8333, 0.1667, 0.2222], ["N", 0.1667, 0.6667, 0.2358], ["N", 0.3333, 1.0, 0.2358], ["N", 0.1667, 0.1667, 0.2358], ["N", 0.3333, 0.5, 0.2358], ["N", 0.5, 0.8333, 0.2358], ["N", 0.5, 0.3333, 0.2358], ["N", 0.6667, 0.6667, 0.2358], ["N", 0.8333, 1.0, 0.2358], ["N", 0.6667, 0.1667, 0.2358], ["N", 0.8333, 0.5, 0.2358], ["N", 0.0, 0.8333, 0.2358], ["N", 1.0, 0.3333, 0.2358], ["H", 0.3333, 1.0, 0.2577], ["H", 0.1667, 0.1667, 0.2577], ["H", 0.3333, 0.5, 0.2577], ["H", 0.5, 0.8333, 0.2577], ["H", 0.6667, 0.6667, 0.2577], ["H", 0.6667, 0.1667, 0.2577], ["H", 0.8333, 0.5, 0.2577], ["H", 0.0, 0.8333, 0.2577], ["H", 1.0, 0.3333, 0.2577], ["O", 0.3322, 0.1866, 0.962], ["Hf", 0.3361, 0.8478, 0.9364], ["Hf", 0.6749, 0.1794, 0.6615], ["O", 0.5412, 0.3297, 0.757], ["B", 0.1487, 0.4397, 0.7503], ["O", 0.9448, 0.5272, 0.8573], ["O", 0.2967, 0.3866, 0.8078], ["N", 0.4991, 0.0361, 0.7533], ["N", 0.5638, 0.2107, 0.6982], ["O", 0.0204, 0.5183, 0.6389], ["N", 0.0582, 0.07, 0.8213], ["O", 0.991, 0.2654, 0.8334], ["O", 0.7083, 0.8082, 0.9603], ["B", 0.9101, 0.4157, 0.7418], ["B", 0.6144, 0.0041, 0.9503], ["N", 0.5172, 0.7269, 0.7531], ["Hf", 0.8505, 0.005, 0.6688], ["O", 0.122, 0.1371, 0.9123], ["Hf", 0.5738, 0.9135, 0.7729], ["Hf", 0.6767, 0.1284, 0.7235], ["N", 0.5653, 0.9027, 0.927], ["Hf", 0.8048, 0.7365, 0.8811], ["N", 0.7348, 0.5635, 0.8532], ["O", 0.4883, 0.4977, 0.9595], ["N", 0.3668, 0.3788, 0.6932], ["N", 0.1334, 0.7905, 0.739], ["O", 0.7071, 0.0015, 0.8067], ["Hf", 0.1576, 0.49, 0.936], ["O", 0.1806, 0.5336, 0.7717], ["N", 0.2221, 0.0612, 0.7002], ["B", 0.0348, 0.6704, 0.7223], ["B", 0.8384, 0.9032, 0.9478], ["Hf", 0.6845, 0.4296, 0.7264], ["O", 0.2335, 0.8861, 0.9059], ["O", 0.5091, 0.5062, 0.6408], ["Hf", 0.1735, 0.0059, 0.6584], ["N", 0.5252, 0.0111, 0.6401], ["N", 0.907, 0.8357, 0.7641], ["N", 0.0173, 0.2082, 0.6941], ["Hf", 0.5493, 0.4861, 0.8298], ["Hf", 0.4591, 0.1655, 0.7823], ["O", 0.5289, 0.032, 0.8671], ["Hf", 0.0105, 0.3539, 0.661], ["N", 0.504, 0.2611, 0.9061], ["O", 0.0675, 0.1441, 0.7504], ["O", 0.8474, 0.6409, 0.9623], ["Hf", 0.9967, 0.7213, 0.7715], ["Hf", 0.3119, 0.9644, 0.7233], ["B", 0.7995, 0.4786, 0.8569], ["N", 0.1702, 0.337, 0.9572], ["N", 0.0103, 0.0153, 0.6433], ["O", 0.1667, 0.8373, 0.6391], ["O", 0.3324, 0.8491, 0.6912], ["Hf", 0.4592, 0.5606, 0.7261], ["N", 0.8602, 0.9332, 0.9163], ["O", 0.1476, 0.389, 0.8735], ["O", 0.5306, 0.3013, 0.8198], ["Hf", 0.5158, 0.6687, 0.9386], ["Hf", 0.9374, 0.3388, 0.8703], ["O", 0.8144, 0.8428, 0.6952], ["O", 0.8139, 0.1224, 0.8727], ["Hf", 0.0754, 0.0239, 0.7784], ["N", 0.9182, 0.5512, 0.7395], ["N", 0.014, 0.3738, 0.7361], ["O", 0.7361, 0.9954, 0.7443], ["O", 0.1751, 0.3541, 0.6385], ["Hf", 0.0939, 0.7226, 0.8858], ["O", 0.8983, 0.6429, 0.9055], ["Hf", 0.3542, 0.5941, 0.7966], ["Hf", 0.3407, 0.5772, 0.8751], ["Hf", 0.7486, 0.8092, 0.738], ["Hf", 0.5039, 0.1957, 0.8632], ["O", 0.6355, 0.3159, 0.6392], ["O", 0.2259, 0.6478, 0.9015], ["O", 0.7788, 0.8781, 0.8576], ["O", 0.2747, 0.082, 0.7644], ["O", 0.6631, 0.4832, 0.6846], ["O", 0.0143, 0.5061, 0.9621], ["Hf", 0.514, 0.8571, 0.6646], ["Hf", 0.1758, 0.6865, 0.6643], ["O", 0.0348, 0.6675, 0.6936], ["Hf", 0.6962, 0.6697, 0.6667], ["O", 0.2906, 0.6164, 0.8355], ["O", 0.2884, 0.1615, 0.8561], ["O", 0.8491, 0.1839, 0.6389], ["O", 0.7445, 0.0785, 0.9615], ["Hf", 0.3064, 0.3004, 0.9355], ["N", 0.3447, 0.6833, 0.6417], ["N", 0.3338, 0.6665, 0.9565], ["O", 0.965, 0.417, 0.9106], ["O", 0.7744, 0.3113, 0.7481], ["O", 0.2062, 0.8027, 0.8497], ["O", 0.1078, 0.8621, 0.8006], ["O", 0.0127, 0.846, 0.8677], ["O", 0.3829, 0.0335, 0.8224], ["Hf", 0.8584, 0.5062, 0.9389], ["O", 0.7268, 0.3329, 0.8615], ["O", 0.4098, 0.807, 0.7993], ["O", 0.2001, 0.8332, 0.9632], ["N", 0.6561, 0.5987, 0.7319], ["O", 0.3349, 0.1711, 0.6401], ["O", 0.4873, 0.7857, 0.8676], ["O", 0.6212, 0.7033, 0.9006], ["B", 0.9986, 0.0383, 0.9165], ["O", 0.2555, 0.414, 0.7411], ["Hf", 0.1856, 0.2204, 0.7157], ["Hf", 0.3397, 0.5052, 0.6619], ["B", 0.5773, 0.2887, 0.9304], ["Hf", 0.3987, 0.8622, 0.8392], ["O", 0.1772, 0.5132, 0.6826], ["Hf", 0.4881, 0.3099, 0.6708], ["Hf", 0.194, 0.2813, 0.841], ["O", 0.4974, 0.0077, 0.9623], ["O", 0.8246, 0.6742, 0.6394], ["O", 0.3486, 0.4998, 0.9152], ["O", 0.5477, 0.6268, 0.8062], ["O", 0.4063, 0.4481, 0.8593], ["O", 0.4997, 0.6664, 0.6881], ["B", 0.9628, 0.2863, 0.7102], ["Hf", 0.6616, 0.9278, 0.8887], ["N", 0.6689, 0.3369, 0.953], ["Hf", 0.861, 0.0544, 0.8332], ["Hf", 0.1658, 0.9664, 0.8392], ["N", 0.8579, 0.3011, 0.6936], ["N", 0.675, 0.0185, 0.6878], ["O", 0.9586, 0.9747, 0.9627], ["N", 0.6827, 0.8411, 0.6443]]}, "definitions": "The barrier for holes is the channel's valence edge less the insulator's, and that for electrons is the insulator's conduction edge less the channel's. By our own rule, the glass's valence edge passes over one filled level for every 20 anions, which in oxides usually puts it 0.2 to 0.7 eV under the highest, and with nitrogen can put it further. Its conduction edge passes over up to as many empty levels that are spread over fewer than ten atoms.", "run_times": ["r²SCAN and HSE06 on the channel's crystal (4 atoms): 11 s on 16 vCPUs (Intel Xeon).", "melt, quench and vibrations of the glass with PET-MAD, 6 runs (106 atoms): 1,782 to 2,114 s each on 4 vCPUs (AMD EPYC).", "r²SCAN relaxation of the glass in the DFT code, 6 runs (106 atoms): 197 to 1,132 s each on 16 vCPUs (AMD EPYC, Intel Xeon).", "levels of the glass in the DFT code, once with HSE06 and twice with dielectric-dependent PBE0, 6 runs (106 atoms): 502 to 942 s each on 16 vCPUs (AMD EPYC, Intel Xeon).", "melt and quench of the insulator on the channel with PET-MAD, 10 runs (295 atoms): 1,401 to 2,539 s each on 16 vCPUs (AMD EPYC).", "r²SCAN relaxation of the stack in the DFT code, 10 runs (385 atoms): 489 to 1,904 s each on 16 vCPUs (AMD EPYC, Intel Xeon)."]}